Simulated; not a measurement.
{"formula": "Ba2SnVO6", "space_group": "I4/mmm", "property": "altermagnetism and spin splitting", "method": {"name": "r²SCAN+U (U = 1 eV on V)", "program": "dft", "known_error": "Its classing of a given order agreed with a second analysis for all 137 antiferromagnets in our tests, so it is as sure as the calculated order and structure."}, "notes": ["In the calculated order, spins are opposed in half of the V–V pairs at 5.70 Å and in all at 5.77 Å. The real crystal's pattern can be another.", "The values leave out spin–orbit coupling.", "The remaining notes are on the crystal's structure and ground state.", "r²SCAN+U can choose the wrong magnetic order, or give one to a crystal that really has none.", "A U can give moments to a compound with one d electron that really has none, as it does the metal SrVO₃, and VO₂, whose ions really pair."], "values": {"is_altermagnet": false, "largest_spin_moment_within_a_sphere_μB": 0.8}, "structure": {"cell": {"a": 5.768, "c": 7.969}, "sites": [["Ba", "4d", 0, 0.5, 0.25], ["Sn", "2a", 0, 0, 0], ["V", "2b", 0, 0, 0.5], ["O", "4e", 0, 0, 0.2656], ["O", "8h", 0.2523, 0.2523, 0]], "relaxed_in": "r²SCAN+U (U = 1 eV on V)", "starting_structure": "a calculated one from the Alexandria database"}, "ground_state": {"method": "r²SCAN+U", "program": "dft", "energy_above_hull_meV_per_atom": 86, "magnetic_order": "antiferromagnetic"}, "notes_on_the_results": {"notes": ["It isn't an altermagnet, since a translation takes one spin's atoms to the other's, which makes the two spins' bands the same at every k-point. None of the orders that were searched is one."]}}